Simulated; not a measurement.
{"fragment": "CH3CH(CH3)N", "formula": "C3H7N", "face": "Cu(111)", "about": "Part of a network of reactions for the thermal atomic layer deposition of Cu on itself. The slab was cut from the crystal at rev-vdW-DF2's lattice (a = 3.608 Å), and is 6.2 Å thick, with its lowest 50% of atoms held. In rev-vdW-DF2's tests of this slab with Cl, CO and an adatom, a finer k-mesh than the energies' moved an energy of adsorption by up to 0.02 eV (1.4%), a wider cell (where the site was the same) by 0.03 eV (2.2%), and more held layers by 0.04 eV (3.0%), where the percentages are of those energies' mean size.", "method": "Plane-wave PAW DFT. rev-vdW-DF2 made the structures and vibrations, from starts that learned potentials proposed, and r²SCAN+rVV10, optB88-vdW and RPBE are single points on those structures. optB88-vdW is close kin to rev-vdW-DF2, so their agreement shows little, and RPBE has no dispersion, so it binds large fragments too weakly. A star marks what is adsorbed. Each fragment is alone in its cell on a clean face, where a film that grows is crowded and rough. Energies are electronic, with no zero-point energy unless they say so. The slab is Cu64, with its lowest 32 atoms held, in a cell of 0.90 nm² by 25 Å, with a dipole correction. Its k-mesh is 2×2 shifted for structures and 4×4 shifted for energies, which are extrapolated from a Gaussian smearing of 0.2 eV. Each energy had a search for lower electronic states. rev-vdW-DF2's also tested for a magnet, and the other methods have spin only where it found one. Free molecules and solids were relaxed in rev-vdW-DF2 too, in cells and meshes of their own, and each method has one cutoff for them and the slab. Atoms count as bonded within 1.22 times the sum of their covalent radii plus 0.1 Å, and hollows of different stacking aren't told apart. Wavenumbers are with the slab held still, so by the reduced mass the stretch of a bond to one of its atoms is too low, by up to about half where that atom is much the lighter.", "search": "The learned potential PET-MAD relaxed 112 starts, which were made by docking it at random sites. It then tried 64 changes to the lowest. Another learned potential relaxed 144 more starts. DFT relaxed 4 of the proposed structures.", "known_errors": ["Against 9 binding energies of H, O and small molecules on Ru, Rh and Ir, derived from measurements, the mean absolute error was 0.33 eV (29% of the mean size) in rev-vdW-DF2, 0.49 (43%) in r²SCAN+rVV10, 0.33 (29%) in optB88-vdW and 0.29 (25%) in RPBE. In rev-vdW-DF2, all of them were too strong. RPBE's error is mostly that of NH₃ and two alkanes, which it binds too weakly or not at all. In rev-vdW-DF2, 7 differences between them of over 0.2 eV (0.61 on average) were 25% off, and 100% had the right sign. So rev-vdW-DF2 missed our pass mark (0.2 eV and 25%, with differences under 50% off and 85% right in sign). Trends between faces are barely tested. No measured case had a halogen, a precursor or a large ligand, or was on Mo or a compound.", "A random 75 early fragments were searched again, about three times as hard and from another seed. In rev-vdW-DF2 that found a state over 0.1 eV lower (3% of a mean formation energy) in 6 of them, by at most 0.8 eV. The larger ones among them had had about 50 to 65 starts on PET-MAD, where later ones have 112."], "first_starts_that_became_something_else_on_PET-MAD": {"CH3CHNCH3*": 4}, "formation_energy_eV": {"reaction": "3 CH4(g) + NH3(g) → CH3CH(CH3)N* + 4 H2(g)", "rev-vdW-DF2": 2.38, "r²SCAN+rVV10": 2.46, "optB88-vdW": 2.29, "RPBE": 3.78, "range": "1.49 eV, 55% of their mean size (0.17 eV without RPBE)", "signs": "agree"}, "in_rev-vdW-DF2": {"bonded": "N to 3 Cu", "bonds_to_the_slab_Å": {"N11–Cu(s)": [1.92, 1.92, 1.92]}, "own_bonds_Å": {"C1–C5": 1.53, "C5–C7": 1.53, "C5–N11": 1.46}, "bader_charge_e": -0.66, "bader_charges_e": {"C1": 0.02, "C5": 0.37, "C7": 0.02, "N11": -1.03}, "work_function_eV": {"clean": 5.02, "with_it": 4.54}, "d_band_centre_of_the_bonded_atoms_when_clean_eV": -2.44, "largest_move_of_a_slab_atom_Å": 0.12, "wavenumbers_cm-1": "32 71 81 211 239 244 266 359 401 525 545 824 900 917 955 1084 1091 1131 1269 1276 1332 1351 1420 1423 1433 1442 2874 2917 2921 2985 2990 3003 3009", "poses_and_their_eV_above_it_on_the_structures_mesh": [["N to 3 Cu", 0.0], ["N to 3 Cu", 0.1]], "structure_Å": "C1 0.00 0.00 3.23; H2 -0.01 0.00 4.33; H3 -0.92 0.50 2.87; H4 0.87 0.59 2.89; C5 0.09 -1.43 2.68; H6 -0.79 -1.99 3.03; C7 1.34 -2.14 3.21; H8 1.40 -3.17 2.82; H9 1.34 -2.18 4.31; H10 2.25 -1.60 2.88; N11 0.06 -1.43 1.22; Cu(s) 1.38 -0.64 0.07; Cu(s) 0.03 -2.97 0.08; Cu(s) -1.29 -0.66 0.10"}, "run_times": ["a search for a fragment's poses with the learned potential PET-MAD (75 atoms): 314 s on 16 vCPUs (AMD EPYC).", "relaxations with a learned potential, and not DFT (75 atoms): 19 s on one shared H100.", "rev-vdW-DF2 relaxation of a slab, 5 runs (64 to 75 atoms): 33 to 1,175 s each on 16 vCPUs (AMD EPYC, Intel Xeon).", "rev-vdW-DF2 single point on a slab, with a search for lower electronic states, 3 runs (64 to 75 atoms): 22 to 346 s each on 16 vCPUs (AMD EPYC).", "r²SCAN+rVV10 single point on a slab, with a search for lower electronic states, 2 runs (64 to 75 atoms): 210 to 1,744 s each on 16 vCPUs (AMD EPYC, Intel Xeon).", "optB88-vdW single point on a slab, with a search for lower electronic states, 2 runs (64 to 75 atoms): 73 to 110 s each on 16 vCPUs (AMD EPYC, Intel Xeon).", "RPBE single point on a slab, with a search for lower electronic states, 2 runs (64 to 75 atoms): 50 to 115 s each on 16 vCPUs (AMD EPYC, Intel Xeon).", "rev-vdW-DF2 force constants of an adsorbate by finite differences in the DFT code, 2 runs (75 atoms): 425 to 1,722 s each on 16 vCPUs (AMD EPYC, Intel Xeon)."]}